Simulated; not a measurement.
{"formula": "LaRhPdSb2", "space_group": "P4/nmm", "property": "Mössbauer parameters", "of": {"nucleus": "121Sb"}, "method": {"name": "r²SCAN", "program": "dft", "known_error": "In our tests its isomer shifts missed 16 measured ones by 0.5 mm/s on average, and its quadrupole couplings missed 83 measured ones of various elements, three of them Sb's, by 10% in the median."}, "notes": ["The parameters are for atoms at rest. Velocities are for the γ ray of 37.13 keV. The coupling is eQVzz, for the ground level's tabulated quadrupole moment Q of −543 mb (Stone, IAEA, INDC(NDS)-0833, 2021). A site's number counts its element's sites in the structure's order.", "The isomer shift is against InSb, from the density at the nucleus by a straight line that is fitted to the measured shifts of 16 sites. In our tests that line put InSb itself at +0.47 mm/s, and not at zero. How well it ranks similar crystals hasn't been tested.", "Spin–orbit coupling is left out, which can move the gradients at and beside Sb. In our tests it moved some heavy elements' by next to nothing, and Bi's in Bi₂Se₃ by over half."], "structure": {"origin_choice": 2, "cell": {"a": 4.625, "c": 10.421}, "sites": [["La", "2c", 0.25, 0.25, 0.2466], ["Rh", "2c", 0.25, 0.25, 0.6157], ["Pd", "2a", 0.75, 0.25, 0], ["Sb", "2b", 0.75, 0.25, 0.5], ["Sb", "2c", 0.25, 0.25, 0.8642]], "relaxed_in": "r²SCAN", "starting_structure": "a calculated one from the Open Quantum Materials Database"}, "values": {"sites": {"Sb1": {"isomer_shift_mm_per_s": 1.41, "quadrupole_coupling_mm_per_s": 6.2, "Vzz_1e21_V_per_m2": -14.2, "asymmetry": 0, "Vzz_axis": "along c"}, "Sb2": {"isomer_shift_mm_per_s": 1.76, "quadrupole_coupling_mm_per_s": -0.31, "Vzz_1e21_V_per_m2": 0.71, "asymmetry": 0, "Vzz_axis": "along c (towards a neighbouring Rh)"}}, "mean_isomer_shift_mm_per_s": 1.59}, "ground_state": {"method": "r²SCAN", "program": "dft", "energy_above_hull_meV_per_atom": 0, "magnetic_order": "none"}, "notes_on_the_results": {"notes": ["By Löwdin's projections, Sb1's valence shell holds 1.53 s and 3.35 p electrons, of which the p orbital along the axis of Vzz holds 1.25 electrons, and the two across it 1.05 each on average; Sb2's valence shell holds 1.53 s and 3.58 p electrons, of which the p orbital along the axis of Vzz holds 1.15 electrons, and the two across it 1.21 each on average. These counts move charge from anions to cations, so they compare only between sites with like neighbours, and to about 0.03 electron. In our tests an imbalance of under 0.2 electron followed the gradient poorly. In a few test crystals an s electron was worth about −19 mm/s of shift, and a p electron +1."]}, "run_times": {"this_property": ["r²SCAN single point with electric field gradients (10 atoms, 1,800 k-points): 20 s on 16 vCPUs (AMD EPYC).", "r²SCAN single point with electric field gradients (10 atoms, 800 k-points): 30 s on 4 vCPUs (AMD EPYC).", "r²SCAN single point (10 atoms, 384 k-points): 32 s on 4 vCPUs (AMD EPYC).", "Together these used 9.5 vCPU-minutes."]}}